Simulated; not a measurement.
{"material": "amorphous Sn₅₂In₃₈Zn₁₀ oxide", "nominal_atomic_percent": {"In": 14.02, "O": 63.1, "Sn": 19.19, "Zn": 3.69}, "how_its_cells_were_made": "The learned potential PET-MAD-S 1.6 cooled 6 melts of about 99 atoms (starting temperature 3400 to 3900 K) at 75 to 260 K/ps, with its pressure corrected to DFT's, to 45% of their starting temperature, and then to 300 K in a few ps. VASP, in r²SCAN+rVV10 without spin, then relaxed each glass's atoms and volume at 0 K. Springs kept the hot anions from pairing. So fast a quench leaves more disorder than a real glass has, and the composition may really crystallise or unmix.", "cell": "Number 5 of 6. One cell's values scatter about the glass's.", "atoms_in_the_cell": {"In": 14, "O": 62, "Sn": 19, "Zn": 3}, "structure": {"method": "A learned potential's quench, last relaxed in r²SCAN+rVV10 by our DFT code.", "cubic_cell_side_angstrom": 10.722, "positions_angstrom": {"In": [[2.13, 4.1, 2.02], [8.43, 10.0, 8.0], [0.96, 8.1, 7.91], [6.31, 3.58, 5.67], [1.7, 8.77, 1.69], [4.21, 0.69, 1.51], [2.11, 6.59, 4.94], [0.8, 1.34, 7.18], [2.55, 9.71, 5.03], [8.37, 0.13, 2.07], [8.75, 3.77, 7.94], [5.7, 8.57, 10.15], [8.13, 6.89, 7.66], [5.37, 5.34, 8.16]], "O": [[3.21, 3.34, 3.68], [8.79, 1.92, 0.93], [0.84, 2.33, 1.87], [5.89, 7.43, 3.73], [1.98, 1.3, 9.94], [9.55, 1.08, 3.71], [1.14, 5.67, 2.95], [3.81, 2.69, 0.94], [6.76, 3.66, 1.37], [6.22, 4.56, 3.91], [4.38, 10.53, 7.91], [7.16, 5.01, 7.11], [7.21, 0.71, 9.02], [7.29, 2.1, 4.27], [1.67, 4.1, 10.67], [3.78, 4.9, 9.3], [10.63, 10.56, 1.44], [9.91, 0.2, 9.62], [4.96, 1.61, 3.18], [8.96, 5.81, 9.37], [10.39, 3.07, 9.21], [9.75, 5.41, 7.02], [1.79, 1.36, 5.14], [6.35, 6.38, 9.81], [5.66, 6.95, 6.77], [8.08, 9.17, 0.67], [3.82, 5.89, 4.18], [9.57, 4.14, 3.48], [6.8, 10.08, 3.24], [9.63, 6.51, 4.3], [9.73, 4.73, 0.8], [2.99, 7.36, 0.96], [2.68, 8.16, 3.49], [1.27, 6.39, 9.03], [6.66, 8.79, 8.32], [4.16, 10.09, 10.71], [4.47, 4.37, 6.41], [2.49, 10.64, 2.56], [3.88, 8.15, 8.95], [7.46, 2.42, 6.99], [2.42, 2.62, 7.61], [7.45, 3.69, 9.6], [9.0, 8.83, 3.16], [5.57, 8.08, 1.36], [4.17, 5.14, 1.67], [7.02, 0.11, 6.19], [9.65, 8.38, 8.76], [8.0, 6.39, 1.81], [5.07, 2.32, 9.19], [1.65, 10.14, 7.62], [0.52, 7.54, 5.98], [10.65, 7.6, 1.2], [4.9, 1.85, 5.92], [2.93, 8.07, 6.42], [1.34, 9.09, 10.2], [9.99, 2.84, 6.17], [6.34, 0.72, 1.07], [0.59, 9.76, 4.33], [1.52, 4.62, 5.61], [8.47, 8.46, 6.33], [4.61, 9.77, 5.28], [9.8, 0.22, 6.69]], "Sn": [[4.77, 8.67, 7.1], [8.68, 1.39, 5.54], [0.79, 0.83, 3.25], [10.71, 1.63, 0.09], [2.81, 10.17, 9.29], [5.01, 3.61, 2.6], [0.09, 5.03, 9.82], [5.82, 0.47, 4.54], [10.28, 4.72, 5.26], [9.83, 8.45, 4.91], [7.22, 8.18, 2.49], [10.0, 9.11, 10.65], [9.97, 6.0, 2.37], [7.65, 5.27, 0.16], [3.01, 3.16, 5.68], [5.81, 1.19, 7.66], [4.21, 7.0, 2.52], [6.91, 2.05, 10.54], [3.17, 3.03, 9.67]], "Zn": [[3.01, 6.54, 9.99], [5.49, 6.14, 5.06], [8.24, 3.08, 2.67]]}}, "density": {"method": "The volume that VASP's r²SCAN+rVV10 gave after the learned potential's quench.", "known_error": "It was 4% from the measured density (root mean square) in 45 oxide glasses and dense films.", "g_per_cm3": 6.81}, "thermal_conductivity": {"method": "Calculated by the harmonic theory of Allen and Feldman, in r²SCAN+rVV10 without spin, by our plane-wave PAW DFT code. That relaxed the cell's atoms again at its volume, to 0.003 eV/Å, and found its force constants by perturbation theory, at 500 eV and Γ. They were interpolated to 4×4×4 wavevectors, with the long-ranged forces of the Born charges. A mode's diffusivity sums its couplings to the others by the heat flux, and we gave that sum's delta function a Gaussian's standard deviation of 1 meV, which is four spacings of the lower half of the modes. The modes have Bose–Einstein statistics, and the structure is frozen at every temperature. Anharmonicity, the long free paths of sound waves, any electrons' heat and a film's interfaces are left out.", "known_error": "It usually reads low, and it failed its check on films. For about 55 bulk oxide glasses at room temperature, it gave a median 0.8 of the measured value, and 0.65 to 1.1 for eight in ten. About a quarter of those were measured as diffusivities, which we multiplied by our own heat capacities. For 19 oxide and nitride films the median was 0.8 too, but that range was 0.5 to 1.6, and it predicted the changes between one laboratory's films no better than assuming none. In–Zn and In–Ga–Zn oxides read 0.45 to 0.75, and no oxide of Hf or Zr could be checked. Other temperatures are nearly unchecked, and the cold values can be much lower still, as Si₃N₄'s was at 100 K.", "at_300_k_w_per_m_k": 0.84, "along_x_y_and_z_at_300_k_w_per_m_k": [0.829, 0.815, 0.876], "by_temperature_w_per_m_k": {"100 K": 0.467, "150 K": 0.619, "200 K": 0.721, "250 K": 0.791, "300 K": 0.84, "400 K": 0.899, "500 K": 0.931, "600 K": 0.949}}, "dielectric_response": {"method": "Perturbation theory in r²SCAN+rVV10 by our DFT code, on a shifted 2×2×2 mesh, with the ions' part from the harmonic modes at Γ. One soft mode can dominate that part in a cell.", "known_error": "These weren't themselves checked against measurements. In 356 oxide cells both constants were a median 2% above those of a method in VASP, whose static constant erred by about 25% against measured oxides. That one was 1.6 to 1.8 times too high for five of nine films with much La or Zr, and only 0.4 to 0.6 of the four highest measured constants, those of Nb₂O₅, SrTa₂O₆, LaLuO₃ and a bismuth borate.", "electronic_dielectric_constant": 4.55, "static_dielectric_constant": 26.5, "mean_born_charges_e": {"In": 3.38, "O": -2.13, "Sn": 4.11, "Zn": 2.29}}, "notes_on_the_results": {"remarks": ["2 of the 6 melts showed Bragg peaks at first, and ended amorphous only when cooled again, faster."]}, "run_times": ["r²SCAN+rVV10 relaxation, perturbation theory with a field and Allen–Feldman sums in our DFT code (98 atoms): 643 s on 16 vCPUs (AMD EPYC)."]}